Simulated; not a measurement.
{"formula": "ScMg2Rh", "space_group": "P4mm", "property": "electric field gradients and quadrupole couplings", "method": {"name": "r²SCAN", "program": "dft", "known_error": "In our tests on 74 crystals, 83 quadrupole couplings of various elements lay typically 10% from the measured ones, and within 25% four times in five, though small ones can be far off."}, "notes": ["The gradients are for atoms at rest. Vzz is the tensor's principal value of largest size. A coupling is the size of eQVzz/h, for the isotope's tabulated quadrupole moment Q (Stone, IAEA, INDC(NDS)-0833, 2021). A site's number counts its element's sites in the structure's order."], "caution": "Some of these results are doubtful; see the notes after them.", "structure": {"cell": {"a": 3.198, "c": 7.609}, "sites": [["Sc", "1a", 0, 0, 0], ["Mg", "1a", 0, 0, 0.3987], ["Mg", "1b", 0.5, 0.5, 0.6837], ["Rh", "1b", 0.5, 0.5, 0.1931]], "relaxed_in": "r²SCAN", "starting_structure": "a calculated one from the Alexandria database"}, "values": {"sites": {"Sc": {"Vzz_1e21_V_per_m2": 1.1, "asymmetry": 0.0, "Vzz_axis": "along c", "isotope": "45Sc", "quadrupole_coupling_size_MHz": 5.87, "highest_NQR_line_MHz": 1.26}, "Mg1": {"Vzz_1e21_V_per_m2": 0.24, "asymmetry": 0.0, "isotope": "25Mg", "quadrupole_coupling_size_MHz": 1.15, "highest_NQR_line_MHz": 0.346}, "Mg2": {"Vzz_1e21_V_per_m2": 0.07, "asymmetry": 0.0, "isotope": "25Mg", "quadrupole_coupling_size_MHz": 0.33, "highest_NQR_line_MHz": 0.099}, "Rh": {"Vzz_1e21_V_per_m2": 0.51, "asymmetry": 0.0}}}, "ground_state": {"method": "r²SCAN", "program": "dft", "energy_above_hull_meV_per_atom": 67, "magnetic_order": "none"}, "notes_on_the_results": {"notes": ["At Mg1, Mg2 and Rh, a coarser mesh of k-points may change the gradient by up to a quarter, or by 0.04 × 10²¹ V/m² where it is small."]}, "run_times": {"this_property": ["r²SCAN single point with electric field gradients (4 atoms, 12,500 k-points): 11 s on 16 vCPUs (AMD EPYC).", "r²SCAN single point with electric field gradients (4 atoms, 5,054 k-points): 29 s on 4 vCPUs (Intel Xeon).", "Together these used 4.9 vCPU-minutes."]}}